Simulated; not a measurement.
{"formula": "K2Nb3O5Cl7", "space_group": "C2/c", "property": "refractive index and optical absorption", "method": {"name": "r²SCAN by independent particles, moved to HSE06's gap, without excitons, local fields, phonons or spin–orbit coupling", "program": "dft", "known_error": "In our tests on 54 crystals with direct gaps over 1.2 eV, it missed the refractive index measured below the gap by 3% on average, while Abbe numbers were about a quarter too high, and absorption near the edge was often only half the measured."}, "notes": ["The onsets share the error of HSE06's gap. In our tests on 25 oxides of early transition metals to which it gave 2 to 4 eV, HSE06 missed the measured gap, mostly an edge of absorption, by 0.4 eV on average, and was usually too wide.", "The remaining notes are on the crystal's structure and ground state.", "The gap in r²SCAN is typically 20 to 30% too narrow, by our tests."], "values": {"refractive_index_at_long_wavelengths": 1.94, "electronic_permittivity": 3.78, "refractive_index_at_589_nm": 2.02, "refractive_index_at_589_nm_by_polarisation": {"along c": 1.99, "along b": 2.0, "perpendicular to the bc plane": 2.08}, "birefringence_at_long_wavelengths": 0.066, "birefringence_at_589_nm": 0.09, "abbe_number": 16, "onset_of_direct_absorption_at_1_per_μm_eV": 3.8, "onset_above_band_gap_eV": 0.11, "onset_of_direct_absorption_at_10_per_μm_eV": 3.98, "direct_absorption_at_589_nm_per_μm": 0, "efficiency_of_an_ideal_solar_cell_0.5_μm_thick_by_direct_absorption_percent": 0.3}, "structure": {"cell": {"a": 16.934, "b": 8.829, "c": 11.14, "beta": 112.94}, "sites": [["K", "8f", 0.2004, 0.0387, 0.3569], ["Nb", "4e", 0, 0.4626, 0.25], ["Nb", "8f", 0.0029, 0.2124, 0.9741], ["O", "4a", 0, 0, 0], ["O", "8f", 0.0026, 0.286, 0.1229], ["O", "8f", 0.0018, 0.3989, 0.875], ["Cl", "4e", 0, 0.9124, 0.25], ["Cl", "8f", 0.1526, 0.2134, 0.6324], ["Cl", "8f", 0.1526, 0.4272, 0.3411], ["Cl", "8f", 0.1573, 0.207, 0.0491]], "relaxed_in": "r²SCAN", "starting_structure": "a calculated one from the Materials Project"}, "ground_state": {"method": "r²SCAN", "program": "dft", "energy_above_hull_meV_per_atom": 0, "magnetic_order": "none"}, "notes_on_the_results": {"notes": ["Every transition is moved up by 0.86 eV, which makes the least direct gap 3.69 eV, as in HSE06. That is also its band gap.", "The transition across r²SCAN's least direct gap, at Γ, is weak: its Kane energy 2|p|²/m is 0.06 eV, as a mean over polarisations. The first transition at that point whose mean Kane energy is 1 eV or more lies 0.49 eV higher.", "The polarisations' onsets lie close together: their spread, from where one reaches 1 per μm to where all do, is 0.06 eV.", "Up to 11 eV, the mean ε₂, smoothed by 0.1 eV, has peaks of 3.9 at 4.2 eV, 2.7 at 7.0 eV and 3.5 at 8.4 eV."]}, "run_times": {"this_property": ["HSE06 single point with band energies (34 atoms, 15 k-points, bands at 5 k-points): 51 s on 32 vCPUs (AMD EPYC).", "r²SCAN single point with independent-particle optics (34 atoms, 30 k-points, 309 bands, k·p interpolation between the k-points): 58 s on 16 vCPUs (AMD EPYC).", "r²SCAN single point with independent-particle optics (34 atoms, 30 k-points, 1 k-point for the optics, 95 empty bands): 32 s on 16 vCPUs (AMD EPYC).", "Together these used 51 vCPU-minutes."]}}